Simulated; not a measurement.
{"formula": "Rb6Mn2CrCl12", "space_group": "I4/mmm", "property": "electric field gradients and quadrupole couplings", "method": {"name": "r²SCAN+U+rVV10 (U = 1.7 eV on Mn and 1 eV on Cr)", "program": "dft", "known_error": "In our tests on 74 crystals, none a known magnet or with a U, 83 quadrupole couplings lay typically 10% from the measured ones, but small ones can be far off, and in four salts with nearly degenerate d orbitals Fe's Mössbauer splittings were mostly 1.6 to 3 times too large."}, "notes": ["The gradients are for atoms at rest. Vzz is the tensor's principal value of largest size. A coupling is the size of eQVzz/h, for the isotope's tabulated quadrupole moment Q (Stone, IAEA, INDC(NDS)-0833, 2021). A site's number counts its element's sites in the structure's order.", "The gradients are those of the magnetic state, whose order, uneven filling of the orbitals or slight distortion can give a site a gradient or an asymmetry that the structure's symmetry forbids. Where it makes a site's atoms differ, the largest is given. An NQR line leaves out the hyperfine field of that order, which would split it.", "The remaining notes are on the crystal's structure and ground state.", "r²SCAN+U+rVV10 can choose the wrong magnetic order, or give one to a crystal that really has none."], "caution": "The crystal's structure or ground state is in some doubt; see the notes after the results.", "values": {"sites": {"Rb1": {"Vzz_1e21_V_per_m2": -0.79, "asymmetry": 0.0, "isotope": "87Rb", "quadrupole_coupling_size_MHz": 2.55, "highest_NQR_line_MHz": 1.27}, "Rb2": {"Vzz_1e21_V_per_m2": -1.1, "asymmetry": 0.0, "isotope": "87Rb", "quadrupole_coupling_size_MHz": 3.54, "highest_NQR_line_MHz": 1.77}, "Rb3": {"Vzz_1e21_V_per_m2": -1.19, "asymmetry": 0.0, "isotope": "87Rb", "quadrupole_coupling_size_MHz": 3.83, "highest_NQR_line_MHz": 1.91}, "Mn": {"Vzz_1e21_V_per_m2": -1.13, "asymmetry": 0.0, "isotope": "55Mn", "quadrupole_coupling_size_MHz": 9.02, "highest_NQR_line_MHz": 2.71}, "Cr": {"Vzz_1e21_V_per_m2": 5.05, "asymmetry": 0.0, "isotope": "53Cr", "quadrupole_coupling_size_MHz": 18.3, "highest_NQR_line_MHz": 9.16}, "Cl1": {"Vzz_1e21_V_per_m2": 10.7, "asymmetry": 0.12, "Vzz_axis": "at right angles to c (towards a neighbouring Cr)", "isotope": "35Cl", "quadrupole_coupling_size_MHz": 21.1, "highest_NQR_line_MHz": 10.6}, "Cl2": {"Vzz_1e21_V_per_m2": 7.45, "asymmetry": 0.0, "Vzz_axis": "along c (towards a neighbouring Cr)", "isotope": "35Cl", "quadrupole_coupling_size_MHz": 14.7, "highest_NQR_line_MHz": 7.36}, "Cl3": {"Vzz_1e21_V_per_m2": 4.97, "asymmetry": 0.0, "Vzz_axis": "along c (towards a neighbouring Mn)", "isotope": "35Cl", "quadrupole_coupling_size_MHz": 9.82, "highest_NQR_line_MHz": 4.91}, "Cl4": {"Vzz_1e21_V_per_m2": 4.9, "asymmetry": 0.0, "Vzz_axis": "along c (towards a neighbouring Mn)", "isotope": "35Cl", "quadrupole_coupling_size_MHz": 9.68, "highest_NQR_line_MHz": 4.84}, "Cl5": {"Vzz_1e21_V_per_m2": 8.81, "asymmetry": 0.13, "Vzz_axis": "at right angles to c (towards a neighbouring Mn)", "isotope": "35Cl", "quadrupole_coupling_size_MHz": 17.4, "highest_NQR_line_MHz": 8.73}}}, "structure": {"cell": {"a": 5.008, "c": 48.024}, "sites": [["Rb", "4e", 0, 0, 0.1184], ["Rb", "4e", 0, 0, 0.2137], ["Rb", "4e", 0, 0, 0.454], ["Mn", "4e", 0, 0, 0.3339], ["Cr", "2a", 0, 0, 0], ["Cl", "4c", 0, 0.5, 0], ["Cl", "4e", 0, 0, 0.0509], ["Cl", "4e", 0, 0, 0.281], ["Cl", "4e", 0, 0, 0.3867], ["Cl", "8g", 0, 0.5, 0.1661]], "relaxed_in": "r²SCAN+U+rVV10 (U = 1.7 eV on Mn and 1 eV on Cr)", "starting_structure": "a calculated one from the Materials Project"}, "ground_state": {"method": "r²SCAN+U+rVV10", "program": "dft", "energy_above_hull_meV_per_atom": 7, "magnetic_order": "ferromagnetic", "kind_of_order_is_decided_in_this_method": false}, "notes_on_the_results": {"notes": ["By Löwdin's projections, Cl1's p orbital along the axis of Vzz holds 1.76 electrons, and the two across it 1.94 each on average; Cl2's p orbital along the axis of Vzz holds 1.81 electrons, and the two across it 1.94 each on average; Cl5's p orbital along the axis of Vzz holds 1.82 electrons, and the two across it 1.95 each on average. These counts move charge from anions to cations, so they compare only between sites with like neighbours, and to about 0.03 electron. In our tests an imbalance of under 0.2 electron followed the gradient poorly.", "At Rb1, Rb2, Rb3, Mn and Cr, a coarser mesh of k-points may change the gradient by up to a quarter, or by 0.04 × 10²¹ V/m² where it is small.", "The remaining notes are on the crystal's structure and ground state.", "The magnetic order is undecided, since the lowest states are too close to rank with confidence.", "The gap depends on the order: in r²SCAN+U+rVV10 and on the same k-points, another state, with opposed spins and no net moment, has a gap of 1.20 eV.", "The Cr ions lie on a symmetry axis and, by a rough count from the net moment, may have their d level partly filled, and no run started from a Jahn–Teller distortion that alternates from ion to ion. So r²SCAN+U+rVV10 could have missed a gap that needs such a distortion, or an order of the orbitals or charges.", "The electrons with a U may settle in several states, and this is the lowest that a search found in this cell.", "The ground state's Fermi level lies about 0.8 eV below a gap of about 0.6 eV, with 1 hole between them for every 21 atoms.", "The crystal comes out as a metal with its U, which suits insulators: a U favours moments, and an order of charges or orbitals that would open a gap can be missed."]}, "run_times": {"this_property": ["r²SCAN+U+rVV10 single point with electric field gradients, 2 runs (21 atoms, spin-polarised): 77 s (169 k-points) and 4.3 min (324 k-points) on 16 vCPUs.", "r²SCAN+U+rVV10 single point (21 atoms, 200 k-points, spin-polarised): 1.8 min on 16 vCPUs (Intel Xeon).", "Together these used 2.0 vCPU-hours."]}}